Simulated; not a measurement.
{"formula": "RbCeZn2Br8", "space_group": "R-3", "property": "orbital make-up of the electronic states", "method": {"name": "r²SCAN+U (U = 1 eV on Ce), with Löwdin's projections of the states", "program": "dft", "known_error": "We haven't tested it with a U on an f shell, and without a U another choice of orbitals often changes a share by 10 to 60% of itself, and typically moves a centre by 0.1 eV, or by 0.3 for an early metal's d and 0.7 for a metal's p."}, "notes": ["The DFT code projects the states on free atoms' orbitals, made orthogonal by Löwdin's method, and our own script averages over energy, so counts and shares are approximate.", "A shell's centre is the mean energy of the middle 80% of its filled states, over all its element's atoms, and its marks are the means around their 10% and 90% points. Its count includes its share of the bonds, so a formally empty shell has one too.", "In our tests against measurement (in arXiv:1505.05245 and arXiv:2007.11150), r²SCAN put the d states of Zn and Cd 1.6 to 3.2 eV too high.", "Energies are from the valence-band top, and states are counted down to −12 eV, or −17 for Rb 4p, Ce 5d, Zn 3d and Br 4p. A shell may have gaps between its marks, so its centre is a mean and needn't be a level. Weight in a distant band can pull a mark far out, and the centre too.", "The U lowers the filled states of the shell that it acts on and raises the empty ones, so these figures depend on its size.", "The shares of the highest filled and the lowest empty state are means over any states that are degenerate with them. Those within 0.3 eV can differ, since a flatter band nearby can outweigh that state.", "The rest of the states lies in shells that aren't named, such as most elements' outer s, or in no orbital, as between the atoms. Most metals' empty p shells aren't projected on, so their neighbours' counts and shares take in part of that weight.", "The d shell of Ce is wide enough to take in part of the neighbours' states, so its weight in the filled states can be too high.", "These states are calculated without spin–orbit coupling, which would split Br 4p, Ce 4f and Rb 4p.", "The remaining notes are on the crystal's structure and ground state.", "In our tests on UO₂, CeO₂ and CeF₃, the gap in r²SCAN+U was about 1 to 3 eV too narrow (against the measured gaps in Chen and Kaltsoyannis, J. Phys. Chem. C 126, 11426, 2022; Lukens et al., Chemical Science, 2023; and Itoh et al., Journal of Luminescence, 2009).", "r²SCAN+U can choose the wrong magnetic order, or give one to a crystal that really has none."], "caution": "The crystal's structure or ground state is in some doubt; see the notes after the results.", "values": {"filled_shells": {"Rb 4p": {"electrons_per_atom": 6.0, "centre_eV": -9.99, "lower_mark_eV": -10.0, "upper_mark_eV": -9.9}, "Ce 5d": {"electrons_per_atom": 1.5, "centre_eV": null, "lower_mark_eV": null, "upper_mark_eV": -1.6}, "Ce 4f": {"electrons_per_atom": 1.2, "centre_eV": -0.1, "lower_mark_eV": -1.5, "upper_mark_eV": 0.0}, "Zn 3d": {"electrons_per_atom": 10.0, "centre_eV": -6.05, "lower_mark_eV": -6.1, "upper_mark_eV": -5.5}, "Br 4p": {"electrons_per_atom": 5.5, "centre_eV": -1.94, "lower_mark_eV": -3.7, "upper_mark_eV": -0.8}}, "shares_within_0.3_eV_of_the_valence_band_top_percent": {"Ce 4f": 76, "Br 4p": 24}, "shares_within_0.3_eV_of_the_conduction_band_bottom_percent": {"Ce 4f": 96, "Br 4p": 3, "the rest": 1}, "shares_of_the_highest_filled_state_percent": {"Ce 4f": 100}, "shares_of_the_lowest_empty_state_percent": {"Ce 4f": 96, "Br 4p": 3, "the rest": 2}, "other_spins_edge_below_the_valence_band_top_eV": 0.27, "other_spins_edge_above_the_conduction_band_bottom_eV": 0.85, "top_and_bottom_have_opposite_spins": false}, "structure": {"cell": {"a": 6.86, "c": 29.91}, "sites": [["Rb", "3a", 0, 0, 0], ["Ce", "3b", 0, 0, 0.5], ["Zn", "6c", 0, 0, 0.2537], ["Br", "6c", 0, 0, 0.3314], ["Br", "18f", 0.0094, 0.3256, 0.8908]], "relaxed_in": "r²SCAN+U (U = 1 eV on Ce)", "starting_structure": "a calculated one from the Alexandria database"}, "ground_state": {"method": "r²SCAN+U", "program": "dft", "energy_above_hull_meV_per_atom": 46, "magnetic_order": "ferromagnetic", "kind_of_order_is_decided_in_this_method": false}, "notes_on_the_results": {"notes": ["Part of Ce 5d lies far down, among the s bands, which pull its lower mark down to −14.2 eV, and can pull its centre too, which comes out at −3.84 eV, so neither is given as a value.", "The highest energy at which Rb 4p holds most of the states is −9.91 eV, and the next band begins 3.75 eV above that.", "The remaining notes are on the crystal's structure and ground state.", "The magnetic order is undecided, since the lowest states are too close to rank with confidence.", "The electrons with a U may settle in several states, and this is the lowest that a search found in this cell."]}, "run_times": {"this_property": ["r²SCAN+U single point with density of states (12 atoms, 5×5×5 k-mesh, 10×10×10 k-mesh for the density of states, spin-polarised): 51 s on 16 vCPUs (AMD EPYC)."]}}